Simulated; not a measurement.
{"formula": "Sr2UVS6", "space_group": "P-1", "property": "electric field gradients and quadrupole couplings", "method": {"name": "r²SCAN", "program": "dft", "known_error": "In our tests on 74 crystals, none a known magnet or with a U, 83 quadrupole couplings lay typically 10% from the measured ones, but small ones can be far off, and in four salts with nearly degenerate d orbitals Fe's Mössbauer splittings were mostly 1.6 to 3 times too large."}, "notes": ["The gradients are for atoms at rest. Vzz is the tensor's principal value of largest size. A coupling is the size of eQVzz/h, for the isotope's tabulated quadrupole moment Q (Stone, IAEA, INDC(NDS)-0833, 2021). A site's number counts its element's sites in the structure's order.", "Spin–orbit coupling is left out, which can move the gradients at and beside U. In our tests it moved some heavy elements' by next to nothing, and Bi's in Bi₂Se₃ by over half.", "The gradients are those of the magnetic state, whose order, uneven filling of the orbitals or slight distortion can give a site a gradient or an asymmetry that the structure's symmetry forbids. Where it makes a site's atoms differ, the largest is given. An NQR line leaves out the hyperfine field of that order, which would split it.", "The remaining notes are on the crystal's structure and ground state.", "A partly filled 5f shell has several states in r²SCAN, and a calculation can end in one that is up to 0.1 eV per atom above the lowest, with another gap and another ranking of the magnetic orders. An order of the 5f electrons can distort a crystal far more here than it really does: in our tests it strained a cubic one by 3.5%.", "The ground state's moments on uranium are the spins alone, without the orbital moments that spin–orbit coupling brings. The real moments on uranium, and their order, may be quite different, or they may vanish.", "r²SCAN puts the filled 5f levels of uranium too high and the empty ones too low, so the real gap may be much wider than r²SCAN's.", "r²SCAN can choose the wrong magnetic order, or give one to a crystal that really has none."], "caution": "Some of these results are doubtful; see the notes after them.", "structure": {"cell": {"a": 6.865, "b": 6.893, "c": 6.897, "alpha": 90.74, "beta": 119.57, "gamma": 118.66}, "sites": [["Sr", "2i", 0.4949, 0.7286, 0.257], ["U", "1a", 0, 0, 0], ["V", "1g", 0, 0.5, 0.5], ["S", "2i", 0.0119, 0.321, 0.8055], ["S", "2i", 0.0749, 0.8327, 0.7217], ["S", "2i", 0.4843, 0.7059, 0.6932]], "relaxed_in": "r²SCAN", "starting_structure": "a calculated one from the Alexandria database"}, "values": {"sites": {"Sr": {"Vzz_1e21_V_per_m2": -3.49, "asymmetry": 0.56, "isotope": "87Sr", "quadrupole_coupling_size_MHz": 25.7, "highest_NQR_line_MHz": 4.18}, "U": {"Vzz_1e21_V_per_m2": null}, "V": {"Vzz_1e21_V_per_m2": 5.43, "asymmetry": 0.85, "Vzz_axis": "at 50° to its shortest bond (to S)", "isotope": "51V", "quadrupole_coupling_size_MHz": 6.83, "highest_NQR_line_MHz": 1.35}, "S1": {"Vzz_1e21_V_per_m2": 1.88, "asymmetry": 0.65, "isotope": "33S", "quadrupole_coupling_size_MHz": 3.15, "highest_NQR_line_MHz": 1.68}, "S2": {"Vzz_1e21_V_per_m2": -2.54, "asymmetry": 0.41, "isotope": "33S", "quadrupole_coupling_size_MHz": 4.26, "highest_NQR_line_MHz": 2.19}, "S3": {"Vzz_1e21_V_per_m2": 1.65, "asymmetry": 0.53, "isotope": "33S", "quadrupole_coupling_size_MHz": 2.77, "highest_NQR_line_MHz": 1.45}}}, "ground_state": {"method": "r²SCAN", "program": "dft", "energy_above_hull_meV_per_atom": 43, "magnetic_order": "ferromagnetic"}, "notes_on_the_results": {"notes": ["In 10²¹ V/m², Vzz comes out as +2.41 (asymmetry 0.59) at U. That isn't given as a value, since the f shell may be partly filled, and this calculation can't be relied on for which of its orbitals are filled.", "By Löwdin's projections, V's d orbitals hold 3.59 electrons, and dxy + dx²−y² − (dxz + dyz)/2 − dz² is +0.38, with z along the axis of Vzz. These counts move charge from anions to cations, so they compare only between sites with like neighbours, and to about 0.03 electron. A positive imbalance makes Vzz more positive, but uneven p orbitals, which aren't counted, often outweigh it.", "Where the asymmetry is near 1, Vzz's sign and axis say little.", "The remaining notes are on the crystal's structure and ground state.", "The crystal's relaxation began in space group R-3 with 10 atoms in the primitive cell, and didn't keep that symmetry."]}, "run_times": {"this_property": ["r²SCAN single point with electric field gradients (20 atoms, 128 k-points, spin-polarised): 3.5 min on 16 vCPUs (Intel Xeon).", "r²SCAN single point (20 atoms, 128 k-points, spin-polarised): 3.6 min on 16 vCPUs (Intel Xeon).", "Together these used 1.9 vCPU-hours."]}}